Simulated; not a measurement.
{"material": "AlN with Sc on 41.7% of the cation sites, as a (0001) film at 0% biaxial strain", "series": ["AlN with n Sc on cation sites, in a cell of 48 formula units, as a film at 0% strain: the number n changes", "AlN with 20 Sc on cation sites, in a cell of 48 formula units, as a film: the strain changes"], "method": "Plane-wave PAW DFT in our DFT code, with static nuclei, in a neutral periodic cell of 48 formula units, Al28Sc20N48. Structures were searched with the learned potential PET-MAD, which also proposed the steps, and relaxed on r²SCAN+rVV10's forces at the k-point (¼, ¼, ¼). Values in r²SCAN, PBEsol and LDA are each relaxed again in that functional, on its own lattice, and HSE06's are single points on the r²SCAN+rVV10 structures. Energies, gaps and charges are taken on four k-points that include Γ, after a search for lower electronic states, which also tries spin in the main method, and in the others if the gap is narrow. A gap is between the last filled and the first empty level there, a defect's included. The smooth cutoff is centred at 570 eV, or 510 eV in HSE06. The film is a bulk cell with no surfaces, whose plane is held at this strain from the same composition's stress-free wurtzite phase (positive is tensile). Its height is free. The cations are in one fixed quasi-random arrangement. Coordinations are Hoppe's effective ones, with their weighted bond lengths. The layered structure is the wurtzite's own cell, relaxed with each column's mean buckling held at zero, so it needn't be a minimum. Two cells' levels are lined up by the mean electrostatic potential at their N atoms. There is no vibrational, surface or interface energy.", "known_errors": ["The checks against measurements give mean differences, for r²SCAN+rVV10 unless another method is named. Our marks were set beforehand. A value's is in brackets, and changes between compositions or stresses have to be within 50% of their size, with 80% going the right way.", "The lattice constant a, against AlScN and GaScN films: 0.8% off on 13 values (mark 1%); the changes are 31% off; 9 of 9 go the right way. This met our marks.", "The ratio c/a, against AlScN, AlBN, GaScN and ZnMgO films: 0.9% off on 20 values (mark 1.5%); the changes are 33% off; 12 of 12 go the right way. This met our marks.", "The HSE06 gap, against AlScN, AlBN, AlYN and ZnMgO films: 12% off on 13 values (mark 10%); the changes are 39% off; 7 of 8 go the right way. This missed our marks.", "The dopant's share past which rock salt is lower than wurtzite, against where it first appears in films: 33% off on 4 values (mark 25%). This missed our marks. It's 49% against 35 to 40% in AlScN, 37% against 58% in ZnMgO, and 19% against 30% in AlCrN.", "Other dopants weren't checked, nor the effects of vacancies or strain.", "VASP's r²SCAN+rVV10 differs by 1% on 7 energies (of 339 meV per formula unit on average).", "In undoped crystals, on 33 energies (of 350 meV per formula unit on average), the differences from the RPA are 3% for r²SCAN+rVV10, 5% for r²SCAN, 9% for PBEsol, 6% for LDA and 4% for HSE06.", "A doped cell's stress-free phases are searched twice, the second time harder. So a lower form may remain.", "Another quasi-random arrangement of the dopants changed 36 energies between phases by 5% on average, and 27 meV per formula unit at most."], "energy_over_the_wurtzite_phase_meV_per_formula_unit": {"layered hexagonal (held flat)": {"r²SCAN+rVV10": 169.6, "r²SCAN": 187.8, "PBEsol": 121.9, "LDA": 100.6, "HSE06": 169.1, "methods_agree_on_the_sign": "yes"}}, "lowest_of_these": {"r²SCAN+rVV10": "wurtzite", "r²SCAN": "wurtzite", "PBEsol": "wurtzite", "LDA": "wurtzite", "HSE06": "wurtzite"}, "changes": {"from": "AlN with Sc on 41.7% of the cation sites, stress-free", "the layered hexagonal (held flat) phase's energy over the wurtzite phase's, in meV per formula unit": {"r²SCAN+rVV10": 132.4, "r²SCAN": 140.1, "PBEsol": 115.6, "LDA": 104.6, "HSE06": 132.7, "methods_agree_on_the_sign": "yes"}, "the wurtzite phase's gap, in eV": {"r²SCAN+rVV10": 0.0, "r²SCAN": 0.0, "PBEsol": 0.0, "LDA": -0.01, "HSE06": 0.0, "methods_agree_on_the_sign": "too close to tell"}, "the wurtzite phase's last filled and first empty levels, in eV": {"HSE06": [0.0, 0.0]}}, "phases": {"wurtzite": {"search": "PET-MAD relaxed 17 starts, of which 17 kept this phase, and r²SCAN+rVV10 refined 1.", "r²SCAN+rVV10": {"a_A": 3.308, "c_A": 4.977, "c_over_a": 1.504, "mean_u": 0.4005, "least_and_most_buckling_of_a_column_A": [0.32, 0.61], "volume_per_cation_site_A3": 23.58, "by_element": {"Al": {"coordination": 4.0, "bond_A": 1.912, "bader_charge_e": 2.49}, "Sc": {"coordination": 4.0, "bond_A": 2.076, "bader_charge_e": 1.88}, "N": {"coordination": 3.8, "bond_A": 1.963, "bader_charge_e": -2.24}}, "mean_stress_in_the_plane_GPa": 0.0}, "r²SCAN": {"a_A": 3.307, "c_A": 5.008}, "PBEsol": {"a_A": 3.318, "c_A": 4.929}, "LDA": {"a_A": 3.302, "c_A": 4.841}, "gap_eV": {"r²SCAN+rVV10": 3.56, "r²SCAN": 3.64, "PBEsol": 3.01, "LDA": 2.82, "HSE06": 4.43}}, "layered hexagonal (held flat)": {"r²SCAN+rVV10": {"a_A": 3.308, "c_A": 4.486, "c_over_a": 1.356, "mean_u": 0.5, "least_and_most_buckling_of_a_column_A": [0.0, 0.0], "volume_per_cation_site_A3": 21.25, "by_element": {"Al": {"coordination": 3.7, "bond_A": 1.88, "bader_charge_e": 2.51}, "Sc": {"coordination": 4.4, "bond_A": 2.052, "bader_charge_e": 1.85}, "N": {"coordination": 3.8, "bond_A": 1.94, "bader_charge_e": -2.24}}, "mean_stress_in_the_plane_GPa": -23.0}, "r²SCAN": {"a_A": 3.307, "c_A": 4.508}, "PBEsol": {"a_A": 3.318, "c_A": 4.453}, "LDA": {"a_A": 3.302, "c_A": 4.394}, "gap_eV": {"r²SCAN+rVV10": 1.54, "r²SCAN": 1.57, "PBEsol": 1.12, "LDA": 1.06, "HSE06": 2.29}, "last_filled_and_first_empty_levels'_shifts_from_the_wurtzite_phase_eV": {"HSE06": [1.38, -0.76]}}}, "r²SCAN+rVV10_structure_of_the_wurtzite_phase": {"cell_A": [[9.924, 0.0, 0.0], [0.0, 11.459, 0.0], [0.0, 0.0, 9.953]], "fractional_positions": {"Al": "0.9984 0.0047 0.9989; 0.1651 0.2421 0.9985; 0.9931 0.0056 0.5071; 0.1522 0.2526 0.5073; 0.9949 0.1677 0.7551; 0.1575 0.4113 0.7541; 0.9945 0.6700 0.2603; 0.1577 0.9216 0.2566; 0.9911 0.4957 0.5118; 0.9950 0.6682 0.7460; 0.1597 0.9210 0.7509; 0.3335 0.1711 0.2620; 0.5039 0.4100 0.2632; 0.5112 0.2477 0.5055; 0.5029 0.7511 0.0026; 0.5097 0.9215 0.2558; 0.5051 0.9130 0.7507; 0.8343 0.2507 0.9951; 0.6762 0.0015 0.5093; 0.8346 0.2496 0.5123; 0.6753 0.1643 0.7512; 0.8317 0.4153 0.7521; 0.6630 0.4959 0.9993; 0.8377 0.9129 0.2581; 0.6799 0.4998 0.5071; 0.8325 0.7476 0.5069; 0.6731 0.6674 0.7572; 0.8401 0.9187 0.7465", "Sc": "0.0011 0.1606 0.2459; 0.1599 0.4119 0.2433; 0.9942 0.4980 0.9851; 0.1583 0.7585 0.0008; 0.1537 0.7559 0.4929; 0.3332 0.9995 0.0019; 0.5004 0.2517 0.9951; 0.3345 0.0020 0.4848; 0.3288 0.1643 0.7338; 0.5078 0.4175 0.7337; 0.3364 0.4962 0.9977; 0.3337 0.6716 0.2458; 0.3275 0.4919 0.4912; 0.5143 0.7525 0.4975; 0.3312 0.6723 0.7457; 0.6742 0.9970 0.9893; 0.6692 0.1630 0.2513; 0.8313 0.4181 0.2500; 0.8354 0.7543 0.9927; 0.6707 0.6648 0.2396", "N": "0.9964 0.9879 0.1898; 0.1782 0.2377 0.1894; 0.9931 0.1668 0.4564; 0.1428 0.4100 0.4517; 0.9991 0.0058 0.6964; 0.1465 0.2542 0.6962; 0.9982 0.1676 0.9494; 0.1648 0.4003 0.9482; 0.9968 0.5171 0.1928; 0.1528 0.7591 0.2186; 0.9836 0.6556 0.4534; 0.1474 0.9314 0.4435; 0.9967 0.4996 0.7078; 0.1500 0.7594 0.7050; 0.9996 0.6673 0.9325; 0.1551 0.9300 0.9411; 0.3356 0.0023 0.2237; 0.4907 0.2511 0.2094; 0.3307 0.1866 0.4601; 0.5206 0.4107 0.4605; 0.3343 0.9823 0.6991; 0.5160 0.2396 0.6966; 0.3242 0.1690 0.9406; 0.5094 0.4213 0.9386; 0.3442 0.4914 0.2191; 0.5030 0.7660 0.1971; 0.3337 0.6702 0.4594; 0.5212 0.9270 0.4448; 0.3165 0.4934 0.7047; 0.5182 0.7520 0.7041; 0.3393 0.6742 0.9637; 0.5021 0.9054 0.9401; 0.6752 0.9880 0.1996; 0.8357 0.2506 0.1843; 0.6749 0.1645 0.4613; 0.8340 0.4106 0.4618; 0.6720 0.9988 0.7036; 0.8341 0.2503 0.7033; 0.6782 0.1705 0.9430; 0.8176 0.4100 0.9436; 0.6517 0.4894 0.1897; 0.8458 0.7566 0.2018; 0.6834 0.6570 0.4478; 0.8358 0.9151 0.4540; 0.6853 0.5105 0.6963; 0.8327 0.7529 0.7017; 0.6580 0.6592 0.9535; 0.8506 0.9239 0.9332"}}, "run_times": ["one phase's search with PET-MAD, and its r²SCAN+rVV10 relaxations in our DFT code (96 atoms): 173 s on 4 vCPUs (AMD EPYC).", "one phase's search with PET-MAD, and its r²SCAN+rVV10 relaxations in our DFT code (96 atoms): 137 s on 8 vCPUs (AMD EPYC).", "one phase's r²SCAN+rVV10 relaxations in our DFT code as a clamped film, with starts and steps from PET-MAD (96 atoms): 218 s on 4 vCPUs (AMD EPYC).", "one route's r²SCAN+rVV10 relaxations and elastic bands in our DFT code, with starts and steps from PET-MAD (96 atoms): 601 s on 8 vCPUs (AMD EPYC).", "r²SCAN+rVV10 single points in our DFT code, with a search for lower electronic states and Bader charges (96 atoms): 261 s on 16 vCPUs (AMD EPYC).", "the phases, bands and saddle relaxed again in r²SCAN, in our DFT code, with steps from PET-MAD (96 atoms): 481 s on 8 vCPUs (AMD EPYC).", "r²SCAN single points in our DFT code, with a search for lower electronic states (96 atoms): 131 s on 16 vCPUs (AMD EPYC).", "the phases, bands and saddle relaxed again in PBEsol, in our DFT code, with steps from PET-MAD (96 atoms): 450 s on 8 vCPUs (AMD EPYC).", "PBEsol single points in our DFT code, with a search for lower electronic states (96 atoms): 45 s on 16 vCPUs (AMD EPYC).", "the phases, bands and saddle relaxed again in LDA, in our DFT code, with steps from PET-MAD (96 atoms): 537 s on 8 vCPUs (AMD EPYC).", "LDA single points in our DFT code, with a search for lower electronic states (96 atoms): 35 s on 16 vCPUs (AMD EPYC).", "HSE06 single points in our DFT code, with a search for lower electronic states (96 atoms): 35 s on one H200."]}